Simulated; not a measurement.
{"formula": "AgAu12Al6", "space_group": "R-3", "property": "optical response and colour of a metal", "method": {"name": "r²SCAN", "program": "dft", "known_error": "In our tests on 21 metals, its reflectance near 633 nm missed the measured one by 4 percentage points in the median, but by 19 to 28 in copper, TiN and AuAl₂, and in an earlier test by 38 in VN."}, "notes": ["The spectrum is that of independent particles, without local fields or spin–orbit coupling. The free electrons' damping isn't calculated, but taken as 0.1 eV. The transitions between bands are smeared by 0.1 eV, and their lifetimes, which would smooth peaks and dips, are left out.", "A reflectance is a flat surface's at normal incidence, and the colour is that of its mirror reflection in daylight. They and ε are means over polarisations. The film is free-standing and has that mean ε, and the sunlight is AM1.5G. The sphere is far smaller than the wavelength, and a value for a range is a mean over photon energy.", "r²SCAN puts the filled d bands of Au too high, so any transitions from them begin too low, in a true metal by some tenths of an eV.", "The lowest plasmon is taken as the first energy at which ε₁ rises through zero with an ε₂ under 2, or under 5 if that zero is sharp."], "structure": {"cell": {"a": 12.047, "c": 7.843}, "sites": [["Ag", "3a", 0, 0, 0], ["Au", "18f", 0.017, 0.1458, 0.3468], ["Au", "18f", 0.0587, 0.5002, 0.6807], ["Al", "18f", 0.0222, 0.7475, 0.2802]], "relaxed_in": "r²SCAN", "starting_structure": "a calculated one from the Alexandria database"}, "values": {"unscreened_plasma_energy_of_free_electrons_eV": 4.72, "least_unscreened_plasma_energy_over_polarisations_eV": 4.64, "polarisation_of_plasmon_and_onset": "none, as they are those of the mean ε", "lowest_plasmon_eV": null, "interband_onset_eV": null, "reflectance_percent": {"450 nm": 66, "550 nm": 69, "633 nm": 71, "650 nm": 72}, "permittivity_at_633_nm": {"ε1": -15, "ε2": 18}, "interband_ε2": {"0.5 eV": 145, "0.75 eV": 91, "1 eV": 58, "1.25 eV": 36, "1.5 eV": 24, "2 eV": 17, "3 eV": 8.8, "5 eV": 5.0}, "plasmonic_quality_−ε1/ε2_at_633_nm": 0.83, "colour_CIELAB": {"L*": 87, "a*": 0, "b*": 3, "C*": 3}, "sunlight_absorbed_by_an_opaque_piece_percent": 26, "daylight_through_a_10_nm_film_percent": 24, "width_of_hyperbolic_range_eV": 0.0, "absorption_of_a_small_sphere_in_water_um2_per_um3": {"400 to 700 nm": 17, "700 to 1350 nm": 2.9}, "mean_interband_ε2_from_800_to_2500_nm": 64}, "ground_state": {"method": "r²SCAN", "program": "dft", "energy_above_hull_meV_per_atom": 81, "magnetic_order": "none"}, "notes_on_the_results": {"notes": ["The free electrons' plasma energy is 4.72 eV (4.6 across c and 4.9 along c). The mean ε₁ first rises through zero at 11.41 eV, but with an ε₂ of 2.2 that is too damped to count as a plasmon. With such a loss a zero counts only if its width is under a fifth of its energy, and this one's width is more than that energy. The mean ε has no plasmon up to 21 eV.", "The mean ε₂ of the transitions between bands is already over 1 at 0.3 eV, the lowest energy that is looked at, so no onset is given.", "At 633 nm, by axis, ε is −12 + 19i across c and −21 + 15i along c. Depending on the polarisation, it reflects 67% across c and 79% along c, a contrast of 12 points.", "The absorption of a small sphere of it in water has no strong, clear peak between 0.5 and 5 eV, but rises to 94 μm² per μm³ by 5 eV. The sphere's plasmon needs ε₁ near −3.5 and a small ε₂.", "From 6.84 eV to 7.07 eV, ε₁ is negative for one polarisation and positive for another. But to count as hyperbolic it has to be larger in size than ε₂ in both, and no such range is 0.05 eV wide. Within that stretch it comes nearest at 6.96 eV, where ε is −0.40 + 4.0i across c and 0.04 + 3.7i along c."]}, "run_times": {"this_property": ["r²SCAN single point with independent-particle optics (19 atoms, 6×6×6 k-mesh, 231 bands, k·p interpolation between the k-points): 81 s on 16 vCPUs (Intel Xeon)."]}}